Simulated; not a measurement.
{"series": "Ions by the loss of Me from MMe(vinyl), in the gas", "what_changes": "the central atom, M", "about": "These values are gathered from the members' own records, and the series may have further members that aren't given here. A pair of members is compared in the methods that have both. The methods disagree on it if two put it in opposite orders, each by more than any stated margin, and it's otherwise too close to tell if one is within that margin. Signs are counted likewise. A percentage is null where the mean size is within the margin. Agreement between methods doesn't show that they're right.", "quantities": [{"quantity": "the threshold at 0 K of dissociative attachment, with the electron on what is lost, in eV", "methods_and_checks": ["A threshold is the least energy that an electron has to bring for the parts at rest, with no barrier or resonance calculated, and a negative one means that the step gives out energy. Single points in PySCF, in a triple-zeta basis with diffuse functions (quadruple zeta for CCSD(T)), on ωB97X-D3(BJ) structures, with a shared spin–orbit shift and, unless the value is vertical, zero-point energy. A member may never have been made. Each ion has the lowest form that any start reached. Other isomers weren't searched for, and may lie lower. Thresholds of attachment aren't checked against measurements."], "members": [{"member": "e⁻ + ZnMe(vinyl) → Zn(vinyl) + CH3⁻", "ωB97M-V": 3.17, "PBE0-D3(BJ)": 3.16, "r²SCAN-D4": 3.1, "B2GP-PLYP-D3(BJ)": 3.17, "CCSD(T)": 3.21}, {"member": "e⁻ + AlMe(vinyl) → Al(vinyl) + CH3⁻", "ωB97M-V": 1.69, "PBE0-D3(BJ)": 2.03, "r²SCAN-D4": 2.12, "B2GP-PLYP-D3(BJ)": 1.89, "CCSD(T)": 1.76}, {"member": "e⁻ + GaMe(vinyl) → Ga(vinyl) + CH3⁻", "ωB97M-V": 1.3, "PBE0-D3(BJ)": 1.5, "r²SCAN-D4": 1.53, "B2GP-PLYP-D3(BJ)": 1.4, "CCSD(T)": 1.3}, {"member": "e⁻ + InMe(vinyl) → In(vinyl) + CH3⁻", "ωB97M-V": 1.04, "PBE0-D3(BJ)": 1.16, "r²SCAN-D4": 1.17, "B2GP-PLYP-D3(BJ)": 1.01, "CCSD(T)": 0.95}, {"member": "e⁻ + SiMe(vinyl) → Si(vinyl) + CH3⁻", "ωB97M-V": 3.16, "PBE0-D3(BJ)": 3.11, "r²SCAN-D4": 2.97, "B2GP-PLYP-D3(BJ)": 3.16, "CCSD(T)": 3.1}, {"member": "e⁻ + GeMe(vinyl) → Ge(vinyl) + CH3⁻", "ωB97M-V": 2.73, "PBE0-D3(BJ)": 2.78, "r²SCAN-D4": 2.68, "B2GP-PLYP-D3(BJ)": 2.78, "CCSD(T)": 2.73}, {"member": "e⁻ + SnMe(vinyl) → Sn(vinyl) + CH3⁻", "ωB97M-V": 2.34, "PBE0-D3(BJ)": 2.4, "r²SCAN-D4": 2.31, "B2GP-PLYP-D3(BJ)": 2.38, "CCSD(T)": 2.33}, {"member": "e⁻ + SeMe(vinyl) → Se(vinyl) + CH3⁻", "ωB97M-V": 2.52, "PBE0-D3(BJ)": 2.64, "r²SCAN-D4": 2.52, "B2GP-PLYP-D3(BJ)": 2.6, "CCSD(T)": 2.55}, {"member": "e⁻ + TeMe(vinyl) → Te(vinyl) + CH3⁻", "ωB97M-V": 2.14, "PBE0-D3(BJ)": 2.29, "r²SCAN-D4": 2.17, "B2GP-PLYP-D3(BJ)": 2.23, "CCSD(T)": 2.16}], "agreement": {"margin": 0.05, "all methods": {"on_each_member's_sign": {"agree": 9, "disagree": 0}, "on_each_pair's_order": {"agree": 34, "disagree": 0, "too_close_to_tell": 2}}, "PBE0-D3(BJ) against ωB97M-V": {"on_each_member's_sign": {"agree": 9, "disagree": 0}, "on_each_pair's_order": {"agree": 35, "disagree": 0, "too_close_to_tell": 1}, "mean_difference": 0.109, "mean_absolute_difference_as_percent_of_the_mean_size": 5.5, "mean_absolute_difference_in_changes_between_members_as_percent_of_their_mean_size": 14.8}, "r²SCAN-D4 against ωB97M-V": {"on_each_member's_sign": {"agree": 9, "disagree": 0}, "on_each_pair's_order": {"agree": 34, "disagree": 0, "too_close_to_tell": 2}, "mean_difference": 0.0533, "mean_absolute_difference_as_percent_of_the_mean_size": 5.8, "mean_absolute_difference_in_changes_between_members_as_percent_of_their_mean_size": 22.9}, "B2GP-PLYP-D3(BJ) against ωB97M-V": {"on_each_member's_sign": {"agree": 9, "disagree": 0}, "on_each_pair's_order": {"agree": 35, "disagree": 0, "too_close_to_tell": 1}, "mean_difference": 0.0589, "mean_absolute_difference_as_percent_of_the_mean_size": 2.9, "mean_absolute_difference_in_changes_between_members_as_percent_of_their_mean_size": 8.7}, "CCSD(T) against ωB97M-V": {"on_each_member's_sign": {"agree": 9, "disagree": 0}, "on_each_pair's_order": {"agree": 35, "disagree": 0, "too_close_to_tell": 1}, "mean_difference": 0.0, "mean_absolute_difference_as_percent_of_the_mean_size": 1.6, "mean_absolute_difference_in_changes_between_members_as_percent_of_their_mean_size": 6.3}}}, {"quantity": "the threshold at 0 K of dissociative ionisation, in eV", "methods_and_checks": ["A threshold is the least energy that an electron has to bring for the parts at rest, with no barrier or resonance calculated, and a negative one means that the step gives out energy. Single points in PySCF, in a triple-zeta basis with diffuse functions (quadruple zeta for CCSD(T)), on ωB97X-D3(BJ) structures, with a shared spin–orbit shift and, unless the value is vertical, zero-point energy. A member may never have been made. Each ion has the lowest form that any start reached. Other isomers weren't searched for, and may lie lower. The check that follows covers only the members that are marked as within it. On 16 measured thresholds of dissociative ionisation (of halomethanes, three hydrides and three carbonyls), ωB97M-V is off by a mean of 0.25 eV (2.1%), which passes the limit of 3% that was set beforehand, as do its trends."], "members": [{"member": "e⁻ + AlMe(vinyl) → Al(vinyl)⁺ + CH3 + 2 e⁻", "ωB97M-V": 9.55, "PBE0-D3(BJ)": 9.65, "r²SCAN-D4": 9.58, "B2GP-PLYP-D3(BJ)": 9.57, "CCSD(T)": 9.73}, {"member": "e⁻ + GaMe(vinyl) → Ga(vinyl)⁺ + CH3 + 2 e⁻", "ωB97M-V": 9.24, "PBE0-D3(BJ)": 9.2, "r²SCAN-D4": 9.16, "B2GP-PLYP-D3(BJ)": 9.21, "CCSD(T)": 9.33}, {"member": "e⁻ + InMe(vinyl) → In(vinyl)⁺ + CH3 + 2 e⁻", "ωB97M-V": 8.61, "PBE0-D3(BJ)": 8.47, "r²SCAN-D4": 8.39, "B2GP-PLYP-D3(BJ)": 8.44, "CCSD(T)": 8.57}, {"member": "e⁻ + SiMe(vinyl) → Si(vinyl)⁺ + CH3 + 2 e⁻", "ωB97M-V": 9.79, "PBE0-D3(BJ)": 9.9, "r²SCAN-D4": 9.8, "B2GP-PLYP-D3(BJ)": 9.84, "CCSD(T)": 9.95}, {"member": "e⁻ + GeMe(vinyl) → Ge(vinyl)⁺ + CH3 + 2 e⁻", "ωB97M-V": 9.52, "PBE0-D3(BJ)": 9.57, "r²SCAN-D4": 9.5, "B2GP-PLYP-D3(BJ)": 9.53, "CCSD(T)": 9.64}, {"member": "e⁻ + SnMe(vinyl) → Sn(vinyl)⁺ + CH3 + 2 e⁻", "ωB97M-V": 9.08, "PBE0-D3(BJ)": 9.06, "r²SCAN-D4": 8.99, "B2GP-PLYP-D3(BJ)": 9.01, "CCSD(T)": 9.12}, {"member": "e⁻ + SeMe(vinyl) → Se(vinyl)⁺ (rearranged) + CH3 + 2 e⁻", "note": "Se(vinyl)⁺ has 1 new Se–C contact at a bonding distance (2.01 Å). So this value isn't comparable with an intact ion's. The triplet of Se(vinyl)⁺ lies too close to its singlet to be sure of its spin.", "ωB97M-V": 11.13, "PBE0-D3(BJ)": 11.06, "r²SCAN-D4": 10.89, "B2GP-PLYP-D3(BJ)": 10.99, "CCSD(T)": 11.05}, {"member": "e⁻ + TeMe(vinyl) → Te(vinyl)⁺ + CH3 + 2 e⁻", "ωB97M-V": 10.47, "PBE0-D3(BJ)": 10.42, "r²SCAN-D4": 10.22, "B2GP-PLYP-D3(BJ)": 10.37, "CCSD(T)": 10.48}], "agreement": {"margin": 0.05, "all methods": {"on_each_member's_sign": {"agree": 8, "disagree": 0}, "on_each_pair's_order": {"agree": 27, "disagree": 0, "too_close_to_tell": 1}}, "PBE0-D3(BJ) against ωB97M-V": {"on_each_member's_sign": {"agree": 8, "disagree": 0}, "on_each_pair's_order": {"agree": 27, "disagree": 0, "too_close_to_tell": 1}, "mean_difference": -0.0075, "mean_absolute_difference_as_percent_of_the_mean_size": 0.7, "mean_absolute_difference_in_changes_between_members_as_percent_of_their_mean_size": 11.1}, "r²SCAN-D4 against ωB97M-V": {"on_each_member's_sign": {"agree": 8, "disagree": 0}, "on_each_pair's_order": {"agree": 27, "disagree": 0, "too_close_to_tell": 1}, "mean_difference": -0.107, "mean_absolute_difference_as_percent_of_the_mean_size": 1.2, "mean_absolute_difference_in_changes_between_members_as_percent_of_their_mean_size": 14.5}, "B2GP-PLYP-D3(BJ) against ωB97M-V": {"on_each_member's_sign": {"agree": 8, "disagree": 0}, "on_each_pair's_order": {"agree": 27, "disagree": 0, "too_close_to_tell": 1}, "mean_difference": -0.0538, "mean_absolute_difference_as_percent_of_the_mean_size": 0.8, "mean_absolute_difference_in_changes_between_members_as_percent_of_their_mean_size": 10.3}, "CCSD(T) against ωB97M-V": {"on_each_member's_sign": {"agree": 8, "disagree": 0}, "on_each_pair's_order": {"agree": 27, "disagree": 0, "too_close_to_tell": 1}, "mean_difference": 0.06, "mean_absolute_difference_as_percent_of_the_mean_size": 0.9, "mean_absolute_difference_in_changes_between_members_as_percent_of_their_mean_size": 12.2}}}, {"quantity": "the threshold at 0 K of dissociative attachment, with the electron on what remains, in eV", "methods_and_checks": ["A threshold is the least energy that an electron has to bring for the parts at rest, with no barrier or resonance calculated, and a negative one means that the step gives out energy. Single points in PySCF, in a triple-zeta basis with diffuse functions (quadruple zeta for CCSD(T)), on ωB97X-D3(BJ) structures, with a shared spin–orbit shift and, unless the value is vertical, zero-point energy. A member may never have been made. Each ion has the lowest form that any start reached. Other isomers weren't searched for, and may lie lower. Thresholds of attachment aren't checked against measurements."], "members": [{"member": "e⁻ + AlMe(vinyl) → Al(vinyl)⁻ + CH3", "ωB97M-V": 1.76, "PBE0-D3(BJ)": 1.68, "r²SCAN-D4": 1.58, "B2GP-PLYP-D3(BJ)": 1.77, "CCSD(T)": 1.67}, {"member": "e⁻ + GaMe(vinyl) → Ga(vinyl)⁻ + CH3", "ωB97M-V": 1.36, "PBE0-D3(BJ)": 1.27, "r²SCAN-D4": 1.12, "B2GP-PLYP-D3(BJ)": 1.34, "CCSD(T)": 1.29}, {"member": "e⁻ + InMe(vinyl) → In(vinyl)⁻ + CH3", "ωB97M-V": 0.89, "PBE0-D3(BJ)": 0.77, "r²SCAN-D4": 0.64, "B2GP-PLYP-D3(BJ)": 0.76, "CCSD(T)": 0.76}, {"member": "e⁻ + SiMe(vinyl) → Si(vinyl)⁻ + CH3", "ωB97M-V": 2.24, "PBE0-D3(BJ)": 1.86, "r²SCAN-D4": 1.57, "B2GP-PLYP-D3(BJ)": 2.07, "CCSD(T)": 2.04}, {"member": "e⁻ + GeMe(vinyl) → Ge(vinyl)⁻ + CH3", "ωB97M-V": 1.8, "PBE0-D3(BJ)": 1.58, "r²SCAN-D4": 1.3, "B2GP-PLYP-D3(BJ)": 1.74, "CCSD(T)": 1.7}, {"member": "e⁻ + SnMe(vinyl) → Sn(vinyl)⁻ + CH3", "ωB97M-V": 1.4, "PBE0-D3(BJ)": 1.21, "r²SCAN-D4": 0.95, "B2GP-PLYP-D3(BJ)": 1.35, "CCSD(T)": 1.3}, {"member": "e⁻ + SeMe(vinyl) → Se(vinyl)⁻ + CH3", "ωB97M-V": 0.57, "PBE0-D3(BJ)": 0.57, "r²SCAN-D4": 0.37, "B2GP-PLYP-D3(BJ)": 0.51, "CCSD(T)": 0.52}, {"member": "e⁻ + TeMe(vinyl) → Te(vinyl)⁻ + CH3", "ωB97M-V": 0.31, "PBE0-D3(BJ)": 0.32, "r²SCAN-D4": 0.13, "B2GP-PLYP-D3(BJ)": 0.28, "CCSD(T)": 0.26}], "agreement": {"margin": 0.05, "all methods": {"on_each_member's_sign": {"agree": 8, "disagree": 0}, "on_each_pair's_order": {"agree": 25, "disagree": 0, "too_close_to_tell": 3}}, "PBE0-D3(BJ) against ωB97M-V": {"on_each_member's_sign": {"agree": 8, "disagree": 0}, "on_each_pair's_order": {"agree": 26, "disagree": 0, "too_close_to_tell": 2}, "mean_difference": -0.134, "mean_absolute_difference_as_percent_of_the_mean_size": 10.6, "mean_absolute_difference_in_changes_between_members_as_percent_of_their_mean_size": 18.8}, "r²SCAN-D4 against ωB97M-V": {"on_each_member's_sign": {"agree": 8, "disagree": 0}, "on_each_pair's_order": {"agree": 25, "disagree": 0, "too_close_to_tell": 3}, "mean_difference": -0.334, "mean_absolute_difference_as_percent_of_the_mean_size": 25.8, "mean_absolute_difference_in_changes_between_members_as_percent_of_their_mean_size": 26.0}, "B2GP-PLYP-D3(BJ) against ωB97M-V": {"on_each_member's_sign": {"agree": 8, "disagree": 0}, "on_each_pair's_order": {"agree": 26, "disagree": 0, "too_close_to_tell": 2}, "mean_difference": -0.0638, "mean_absolute_difference_as_percent_of_the_mean_size": 5.1, "mean_absolute_difference_in_changes_between_members_as_percent_of_their_mean_size": 8.6}, "CCSD(T) against ωB97M-V": {"on_each_member's_sign": {"agree": 8, "disagree": 0}, "on_each_pair's_order": {"agree": 26, "disagree": 0, "too_close_to_tell": 2}, "mean_difference": -0.0988, "mean_absolute_difference_as_percent_of_the_mean_size": 7.6, "mean_absolute_difference_in_changes_between_members_as_percent_of_their_mean_size": 6.9}}}]}